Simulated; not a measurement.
{"formula": "Nd4PdO7", "space_group": "P-1", "property": "effective masses", "method": {"name": "r²SCAN without spin–orbit coupling or phonons, as the bare bands' conductivity masses, averaged over each edge's carriers at 300 K", "program": "Our DFT code and BoltzTraP2 26.3.1"}, "notes": ["A carrier's mass is the harmonic mean over directions.", "The distance to the next band is the least at one k-point, among the states within 0.1 eV of the edge.", "A density-of-states mass gives the effective density of states at 300 K, and can lie under the conductivity mass where a band isn't parabolic.", "Real 4f levels, which are left out, can lie within the gap, and then take the place of a band edge.", "Values are capped at 50 mₑ. A heavier mass is only rough, and the interpolation's noise can make it far too light.", "Coordinates of k are in the reciprocal axes of the conventional cell.", "The remaining notes are on the crystal's structure and ground state.", "Nd is calculated as trivalent, with its 4f electrons held in the core, so their moment and levels are left out. Its PAW file is pslibrary's, regenerated with an added f projector that was set by agreement with VASP.", "In our tests on compounds of Rh, Ir, Pd, Pt or Au with oxygen or a halogen, the gap in r²SCAN was typically 30 to 50% narrower than HSE06's, which may itself be too wide."], "caution": "Some of these results are doubtful; see the notes after them.", "structure": {"cell": {"a": 6.978, "b": 7.308, "c": 7.952, "alpha": 69.51, "beta": 71.87, "gamma": 84.02}, "sites": [["Nd", "2i", 0.2098, 0.6052, 0.2688], ["Nd", "2i", 0.2073, 0.6284, 0.7853], ["Nd", "2i", 0.3323, 0.172, 0.6218], ["Nd", "2i", 0.3625, 0.142, 0.1447], ["Pd", "1a", 0, 0, 0], ["Pd", "1b", 0, 0, 0.5], ["O", "2i", 0.0499, 0.9355, 0.2576], ["O", "2i", 0.1529, 0.4163, 0.0958], ["O", "2i", 0.1553, 0.4599, 0.5998], ["O", "2i", 0.2603, 0.8603, 0.9187], ["O", "2i", 0.2925, 0.9268, 0.4925], ["O", "2i", 0.4392, 0.3399, 0.2982], ["O", "2i", 0.4917, 0.2111, 0.8241]], "relaxed_in": "r²SCAN", "starting_structure": "a calculated one from the Materials Project"}, "values": {"electron_mass_mₑ": 1.3, "electron_masses_by_direction_mₑ": {"along c": 0.5, "at 4° from [1−10]": 2.8, "at 19° from [11−1]": "over 50"}, "electron_density_of_states_mass_mₑ": 3.2, "effective_density_of_conduction_states_at_300_K_per_cm3": 1.4e+20, "conduction_bottom_at": "zone-boundary point k = (0, 0.5, 0)", "distance_to_the_next_conduction_band_eV": 1.7, "hole_mass_mₑ": 12, "hole_masses_by_direction_mₑ": {"at 5° from [011]": 8.4, "at 17° from the normal to the bc plane": 13, "at 17° from [01−1]": 18}, "hole_density_of_states_mass_mₑ": 8.9, "effective_density_of_valence_states_at_300_K_per_cm3": 6.6e+20, "valence_top_at": "zone-boundary point k = (0.5, −0.5, 0)", "distance_to_the_next_valence_band_eV": 0.01}, "ground_state": {"method": "r²SCAN", "program": "our DFT code", "energy_above_hull_meV_per_atom": 4, "magnetic_order_without_4f_moments": "none"}, "notes_on_the_results": {"notes": ["Electrons, whose edge lies at the zone-boundary point k = (0, 0.5, 0): 0.50 mₑ along c, 2.80 at 4° from [1−10] and 66 at 19° from [11−1], with a harmonic mean of 1.26. Their density-of-states mass, with all bands and valleys, is 3.21 mₑ. At the edge's own wavevector, the next band lies 1.89 eV higher. Among the states within 0.1 eV of the edge, that vertical distance falls to about 1.70 eV.", "The gap of these bands, 1.33 eV, is well under HSE06's, 2.67, so their edges may be other states than the real ones, or have other shapes."], "on_the_method": {"known_error": "We have no test on bands as narrow as its holes', whose masses depend strongly on the functional, and whose real carriers often hop as small polarons."}}, "run_times": {"this_property": ["Our DFT code, r²SCAN single point with band energies, 5 runs (24 atoms, 36 k-points): from 15 s (bands at 76 k-points) to 38 s (bands at 320 k-points) on 16 vCPUs (AMD EPYC), summing to 2.4 min.", "BoltzTraP2, band interpolation and Boltzmann transport (24 atoms, 6 bands, 602 irreducible k-points): 7 s on 4 vCPUs (AMD EPYC).", "Together these used 39 vCPU-minutes."]}}